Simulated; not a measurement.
{"series": "Responses to fields and strains: Fluorite oxides with 1 Be on cation sites and 1 anion vacancy, in a cell of 32 formula units, as a (001) film at -2% strain", "what_changes": "the host", "about": "These values are gathered from the members' own records, and the series may have further members that aren't given here. A pair of members is compared in the methods that have both. The methods disagree on it if two put it in opposite orders, each by more than any stated margin, and it's otherwise too close to tell if one is within that margin. Signs are counted likewise. A percentage is null where the mean size is within the margin. Agreement between methods doesn't show that they're right.", "quantities": [{"quantity": "the polar phase's static permittivity normal to the film", "methods_and_checks": ["DFT, for one domain at 0 K, from structures that the learned potential PET-MAD proposed. Each functional has its own relaxations. Against measurements, the static permittivity of stress-free cells in r²SCAN+rVV10 had errors of −31 to +145% (8 values) in HfO2 and its alloys and −11 to +27% (6 values) in ZrO2 and its alloys."], "members": [{"member": "Hf0.5Zr0.5O2", "r²SCAN+rVV10": 23.8, "r²SCAN": 24.2, "PBEsol": 24.7, "LDA": 24.2}, {"member": "HfO2", "r²SCAN+rVV10": 21.1, "r²SCAN": 21.7, "PBEsol": 22.6, "LDA": 21.9}, {"member": "ZrO2", "r²SCAN+rVV10": 32.0, "r²SCAN": 32.0, "PBEsol": 29.2, "LDA": 27.5}], "agreement": {"margin": 0.3, "all methods": {"on_each_member's_sign": {"agree": 3, "disagree": 0}, "on_each_pair's_order": {"agree": 3, "disagree": 0}}, "r²SCAN against r²SCAN+rVV10": {"on_each_member's_sign": {"agree": 3, "disagree": 0}, "on_each_pair's_order": {"agree": 3, "disagree": 0}, "mean_difference": 0.333, "mean_absolute_difference_as_percent_of_the_mean_size": 1.3, "mean_absolute_difference_in_changes_between_members_as_percent_of_their_mean_size": 5.5}, "PBEsol against r²SCAN+rVV10": {"on_each_member's_sign": {"agree": 3, "disagree": 0}, "on_each_pair's_order": {"agree": 3, "disagree": 0}, "mean_difference": -0.133, "mean_absolute_difference_as_percent_of_the_mean_size": 6.8, "mean_absolute_difference_in_changes_between_members_as_percent_of_their_mean_size": 39.4}, "LDA against r²SCAN+rVV10": {"on_each_member's_sign": {"agree": 3, "disagree": 0}, "on_each_pair's_order": {"agree": 3, "disagree": 0}, "mean_difference": -1.1, "mean_absolute_difference_as_percent_of_the_mean_size": 7.4, "mean_absolute_difference_in_changes_between_members_as_percent_of_their_mean_size": 48.6}}}, {"quantity": "the polar phase's e33, in C/m²", "methods_and_checks": ["DFT, for one domain at 0 K, from structures that the learned potential PET-MAD proposed. Each functional has its own relaxations. Signs are for an axis along the polarisation, as counted from the fluorite structure. This quantity wasn't checked against measurements in HfO2 or ZrO2."], "members": [{"member": "Hf0.5Zr0.5O2", "r²SCAN+rVV10": -0.95, "r²SCAN": -0.7, "PBEsol": -0.92, "LDA": -1.34}, {"member": "HfO2", "r²SCAN": -0.94, "PBEsol": -1.1, "LDA": -1.36}, {"member": "ZrO2", "r²SCAN": -1.5, "PBEsol": -1.21, "LDA": -1.39}]}, {"quantity": "the polar phase's d33 with its plane clamped, in pm/V", "methods_and_checks": ["DFT, for one domain at 0 K, from structures that the learned potential PET-MAD proposed. Each functional has its own relaxations. Signs are for an axis along the polarisation, as counted from the fluorite structure. This quantity wasn't checked against measurements in HfO2 or ZrO2."], "members": [{"member": "Hf0.5Zr0.5O2", "r²SCAN+rVV10": -2.44, "r²SCAN": -1.78, "PBEsol": -2.49, "LDA": -3.69}, {"member": "HfO2", "r²SCAN": -2.3, "PBEsol": -2.84, "LDA": -3.44}, {"member": "ZrO2", "r²SCAN": -4.36, "PBEsol": -3.25, "LDA": -3.53}]}, {"quantity": "the tetragonal phase's static permittivity normal to the film, with its fourfold axis in the film's plane", "methods_and_checks": ["DFT, for one domain at 0 K, from structures that the learned potential PET-MAD proposed. Each functional has its own relaxations. Against measurements, the static permittivity of stress-free cells in r²SCAN+rVV10 had errors of −31 to +145% (8 values) in HfO2 and its alloys and −11 to +27% (6 values) in ZrO2 and its alloys."], "members": [{"member": "Hf0.5Zr0.5O2", "note": "In r²SCAN the tetragonal cell has distorted with the cell's own period, and only 77% of the Hf and Zr that could have eight bonds keep them. That can halve its permittivity. The other methods are in a less distorted form.", "r²SCAN+rVV10": 49.5, "r²SCAN": 52.4, "PBEsol": 53.5, "LDA": 48.7}, {"member": "HfO2", "note": "In every method the tetragonal cell has distorted with the cell's own period, and only 59 to 66% of the Hf and Zr that could have eight bonds keep them. That can halve its permittivity.", "r²SCAN+rVV10": 36.8, "r²SCAN": 38.0, "PBEsol": 38.0, "LDA": 38.3}, {"member": "ZrO2", "r²SCAN+rVV10": 50.5, "r²SCAN": 53.5, "PBEsol": 54.3, "LDA": 42.1}], "agreement": {"margin": 0.5, "all methods": {"on_each_member's_sign": {"agree": 3, "disagree": 0}, "on_each_pair's_order": {"agree": 2, "disagree": 1}}, "r²SCAN against r²SCAN+rVV10": {"on_each_member's_sign": {"agree": 3, "disagree": 0}, "on_each_pair's_order": {"agree": 3, "disagree": 0}, "mean_difference": 2.37, "mean_absolute_difference_as_percent_of_the_mean_size": 5.2, "mean_absolute_difference_in_changes_between_members_as_percent_of_their_mean_size": 13.1}, "PBEsol against r²SCAN+rVV10": {"on_each_member's_sign": {"agree": 3, "disagree": 0}, "on_each_pair's_order": {"agree": 3, "disagree": 0}, "mean_difference": 3.0, "mean_absolute_difference_as_percent_of_the_mean_size": 6.6, "mean_absolute_difference_in_changes_between_members_as_percent_of_their_mean_size": 20.4}, "LDA against r²SCAN+rVV10": {"on_each_member's_sign": {"agree": 3, "disagree": 0}, "on_each_pair's_order": {"agree": 2, "disagree": 1}, "mean_difference": -2.57, "mean_absolute_difference_as_percent_of_the_mean_size": 7.8, "mean_absolute_difference_in_changes_between_members_as_percent_of_their_mean_size": 72.3}}}, {"quantity": "the monoclinic phase's static permittivity normal to the film, with its long axis (when stress-free) along the film's normal and its twofold axis in the film's plane", "methods_and_checks": ["DFT, for one domain at 0 K, from structures that the learned potential PET-MAD proposed. Each functional has its own relaxations. Against measurements, the static permittivity of stress-free cells in r²SCAN+rVV10 had errors of −31 to +145% (8 values) in HfO2 and its alloys and −11 to +27% (6 values) in ZrO2 and its alloys."], "members": [{"member": "Hf0.5Zr0.5O2", "r²SCAN+rVV10": 15.5, "r²SCAN": 15.3, "PBEsol": 15.7, "LDA": 15.3}, {"member": "HfO2", "r²SCAN+rVV10": 14.3, "r²SCAN": 14.5, "PBEsol": 14.8, "LDA": 14.2}, {"member": "ZrO2", "r²SCAN+rVV10": 16.2, "r²SCAN": 16.1, "PBEsol": 16.4, "LDA": 16.0}], "agreement": {"margin": 0.2, "all methods": {"on_each_member's_sign": {"agree": 3, "disagree": 0}, "on_each_pair's_order": {"agree": 3, "disagree": 0}}, "r²SCAN against r²SCAN+rVV10": {"on_each_member's_sign": {"agree": 3, "disagree": 0}, "on_each_pair's_order": {"agree": 3, "disagree": 0}, "mean_difference": -0.0333, "mean_absolute_difference_as_percent_of_the_mean_size": 1.1, "mean_absolute_difference_in_changes_between_members_as_percent_of_their_mean_size": 21.1}, "PBEsol against r²SCAN+rVV10": {"on_each_member's_sign": {"agree": 3, "disagree": 0}, "on_each_pair's_order": {"agree": 3, "disagree": 0}, "mean_difference": 0.3, "mean_absolute_difference_as_percent_of_the_mean_size": 2.0, "mean_absolute_difference_in_changes_between_members_as_percent_of_their_mean_size": 15.8}, "LDA against r²SCAN+rVV10": {"on_each_member's_sign": {"agree": 3, "disagree": 0}, "on_each_pair's_order": {"agree": 3, "disagree": 0}, "mean_difference": -0.167, "mean_absolute_difference_as_percent_of_the_mean_size": 1.1, "mean_absolute_difference_in_changes_between_members_as_percent_of_their_mean_size": 5.3}}}]}